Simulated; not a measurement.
{"formula": "ZrTaSi", "space_group": "Pnma", "property": "plasma frequency and Fermi velocity", "method": {"name": "r²SCAN", "program": "Our DFT code and BoltzTraP2 26.3.1", "known_error": "In our tests on 28 metals, its plasma frequencies missed the measured ones by 13% in the median and were mostly too high, most of all in the magnets Fe and FeSn, at 1.7 and 2.6 times the measured."}, "notes": ["BoltzTraP2 interpolated the bands from 180 irreducible k-points. The sums over the Fermi surface are at 300 K, without spin–orbit coupling. The plasma frequency is Drude's, unscreened. All electrons are taken to have one mean free path λ, which isn't calculated. Correlations that make electrons heavier are left out."], "structure": {"cell": {"a": 6.993, "b": 3.636, "c": 8.459}, "sites": [["Zr", "4c", 0.0419, 0.25, 0.1676], ["Ta", "4c", 0.1323, 0.25, 0.56], ["Si", "4c", 0.2558, 0.25, 0.8598]], "relaxed_in": "r²SCAN", "starting_structure": "a calculated one from the Open Quantum Materials Database"}, "values": {"plasma_frequency_eV": 3.21, "rms_fermi_velocity_1e5_m_per_s": 3.61, "resistivity_times_mean_free_path_1e-16_ohm_m2": 18.4, "lowest_plasma_frequency_eV": 2.58, "highest_plasma_frequency_eV": 3.91, "resistivity_times_mean_free_path_along_best_axis_1e-16_ohm_m2": 12.3, "resistivity_times_mean_free_path_along_worst_axis_1e-16_ohm_m2": 29.5}, "ground_state": {"method": "r²SCAN", "program": "our DFT code", "energy_above_hull_meV_per_atom": 0, "magnetic_order": "none"}, "notes_on_the_results": {"notes": ["The plasma frequency is 3.91 eV along b, 2.99 along c and 2.58 along a, with a root mean square of 3.21. On their own k-mesh, these sums have 0.54 states per eV and atom at the Fermi level.", "The resistivity times λ is 12.3 × 10⁻¹⁶ Ω m² along b, 21.1 along c and 29.5 along a, with a harmonic mean of 18.4.", "The remaining notes are on the crystal's structure and ground state.", "An estimate puts this formula's other structure higher. It rests on a stored DFT result in VASP's r²SCAN+rVV10, shifted by a fit to the scale of our DFT code's r²SCAN. Only the shift depends on a structure that a learned potential relaxed."]}, "run_times": {"this_property": ["Our DFT code, r²SCAN single point with band energies, 3 runs (12 atoms, 216 k-points): from 9 s (bands at 75 k-points) to 16 s (bands at 320 k-points) on 16 vCPUs (AMD EPYC), summing to 39 s.", "BoltzTraP2, band interpolation and Boltzmann transport, 2 runs (12 atoms): 3 s (8 bands, 75 irreducible k-points) and 4 s (7 bands, 180 irreducible k-points) on 4 vCPUs (AMD EPYC).", "Together these used 11 vCPU-minutes."]}}